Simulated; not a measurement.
{"formula": "C14H18ClNO3", "space_group": "P-1", "property": "electric field gradients and quadrupole couplings", "method": {"name": "r²SCAN+rVV10", "program": "dft", "known_error": "In our tests on 74 crystals, 83 quadrupole couplings of various elements lay typically 10% from the measured ones, and within 25% four times in five, though small ones can be far off."}, "notes": ["The gradients are for atoms at rest. Vzz is the tensor's principal value of largest size. A coupling is the size of eQVzz/h, for the isotope's tabulated quadrupole moment Q (Stone, IAEA, INDC(NDS)-0833, 2021). A site's number counts its element's sites in the structure's order.", "Our tests had no ²H, and no ¹⁴N in a molecule. Where water or a CH₃, NH₃ or NH₄ group turns, a measured coupling is an average, and can be far smaller.", "The remaining notes are on the crystal's structure and ground state.", "In a crystal of molecules, the gap in r²SCAN+rVV10 was typically 35 to 45% narrower than by G₀W₀ in our tests."], "caution": "Some of these results are doubtful; see the notes after them.", "values": {"sites": {"C1": {"Vzz_1e21_V_per_m2": 2.55, "asymmetry": 0.2}, "C2": {"Vzz_1e21_V_per_m2": 1.72, "asymmetry": 0.26}, "C3": {"Vzz_1e21_V_per_m2": 0.78, "asymmetry": 0.97}, "C4": {"Vzz_1e21_V_per_m2": 5.42, "asymmetry": 0.18}, "C5": {"Vzz_1e21_V_per_m2": 3.66, "asymmetry": 0.72}, "C6": {"Vzz_1e21_V_per_m2": -2.71, "asymmetry": 0.81}, "C7": {"Vzz_1e21_V_per_m2": 2.65, "asymmetry": 0.17}, "C8": {"Vzz_1e21_V_per_m2": -0.86, "asymmetry": 0.36}, "C9": {"Vzz_1e21_V_per_m2": 1.86, "asymmetry": 0.23}, "C10": {"Vzz_1e21_V_per_m2": 2.29, "asymmetry": 0.8}, "C11": {"Vzz_1e21_V_per_m2": 3.31, "asymmetry": 0.95}, "C12": {"Vzz_1e21_V_per_m2": 0.7, "asymmetry": 0.14}, "C13": {"Vzz_1e21_V_per_m2": 5.14, "asymmetry": 0.12}, "C14": {"Vzz_1e21_V_per_m2": 0.63, "asymmetry": 0.27}, "H1": {"Vzz_1e21_V_per_m2": 2.83, "asymmetry": 0.09, "isotope": "2H", "quadrupole_coupling_size_MHz": 0.195, "highest_NQR_line_MHz": 0.151}, "H2": {"Vzz_1e21_V_per_m2": 2.78, "asymmetry": 0.04, "isotope": "2H", "quadrupole_coupling_size_MHz": 0.192, "highest_NQR_line_MHz": 0.146}, "H3": {"Vzz_1e21_V_per_m2": 2.89, "asymmetry": 0.06, "isotope": "2H", "quadrupole_coupling_size_MHz": 0.2, "highest_NQR_line_MHz": 0.153}, "H4": {"Vzz_1e21_V_per_m2": 2.77, "asymmetry": 0.03, "isotope": "2H", "quadrupole_coupling_size_MHz": 0.191, "highest_NQR_line_MHz": 0.145}, "H5": {"Vzz_1e21_V_per_m2": 3.17, "asymmetry": 0.23, "isotope": "2H", "quadrupole_coupling_size_MHz": 0.219, "highest_NQR_line_MHz": 0.177}, "H6": {"Vzz_1e21_V_per_m2": 2.75, "asymmetry": 0.04, "isotope": "2H", "quadrupole_coupling_size_MHz": 0.19, "highest_NQR_line_MHz": 0.144}, "H7": {"Vzz_1e21_V_per_m2": 2.65, "asymmetry": 0.01, "isotope": "2H", "quadrupole_coupling_size_MHz": 0.183, "highest_NQR_line_MHz": 0.138}, "H8": {"Vzz_1e21_V_per_m2": 2.77, "asymmetry": 0.08, "isotope": "2H", "quadrupole_coupling_size_MHz": 0.191, "highest_NQR_line_MHz": 0.147}, "H9": {"Vzz_1e21_V_per_m2": 2.9, "asymmetry": 0.07, "isotope": "2H", "quadrupole_coupling_size_MHz": 0.2, "highest_NQR_line_MHz": 0.154}, "H10": {"Vzz_1e21_V_per_m2": 2.8, "asymmetry": 0.02, "isotope": "2H", "quadrupole_coupling_size_MHz": 0.193, "highest_NQR_line_MHz": 0.146}, "H11": {"Vzz_1e21_V_per_m2": 2.83, "asymmetry": 0.1, "isotope": "2H", "quadrupole_coupling_size_MHz": 0.196, "highest_NQR_line_MHz": 0.152}, "H12": {"Vzz_1e21_V_per_m2": 2.84, "asymmetry": 0.03, "isotope": "2H", "quadrupole_coupling_size_MHz": 0.196, "highest_NQR_line_MHz": 0.149}, "H13": {"Vzz_1e21_V_per_m2": 2.79, "asymmetry": 0.02, "isotope": "2H", "quadrupole_coupling_size_MHz": 0.193, "highest_NQR_line_MHz": 0.146}, "H14": {"Vzz_1e21_V_per_m2": 2.61, "asymmetry": 0.02, "isotope": "2H", "quadrupole_coupling_size_MHz": 0.18, "highest_NQR_line_MHz": 0.136}, "H15": {"Vzz_1e21_V_per_m2": 2.81, "asymmetry": 0.03, "isotope": "2H", "quadrupole_coupling_size_MHz": 0.194, "highest_NQR_line_MHz": 0.147}, "H16": {"Vzz_1e21_V_per_m2": 2.8, "asymmetry": 0.02, "isotope": "2H", "quadrupole_coupling_size_MHz": 0.193, "highest_NQR_line_MHz": 0.146}, "H17": {"Vzz_1e21_V_per_m2": 2.74, "asymmetry": 0.03, "isotope": "2H", "quadrupole_coupling_size_MHz": 0.19, "highest_NQR_line_MHz": 0.144}, "H18": {"Vzz_1e21_V_per_m2": 2.72, "asymmetry": 0.09, "isotope": "2H", "quadrupole_coupling_size_MHz": 0.188, "highest_NQR_line_MHz": 0.145}, "O1": {"Vzz_1e21_V_per_m2": -17.5, "asymmetry": 0.27, "isotope": "17O", "quadrupole_coupling_size_MHz": 10.8, "highest_NQR_line_MHz": 3.2}, "O2": {"Vzz_1e21_V_per_m2": 14.6, "asymmetry": 0.35, "isotope": "17O", "quadrupole_coupling_size_MHz": 9.03, "highest_NQR_line_MHz": 2.65}, "O3": {"Vzz_1e21_V_per_m2": -14.7, "asymmetry": 0.01, "isotope": "17O", "quadrupole_coupling_size_MHz": 9.1, "highest_NQR_line_MHz": 2.73}, "N": {"Vzz_1e21_V_per_m2": -9.68, "asymmetry": 0.28, "isotope": "14N", "quadrupole_coupling_size_MHz": 4.79, "highest_NQR_line_MHz": 3.92}, "Cl": {"Vzz_1e21_V_per_m2": 34.5, "asymmetry": 0.08, "Vzz_axis": "towards a neighbouring C", "isotope": "35Cl", "quadrupole_coupling_size_MHz": 68.1, "highest_NQR_line_MHz": 34.1}}}, "structure": {"cell": {"a": 6.687, "b": 9.869, "c": 11.063, "alpha": 86.61, "beta": 78.77, "gamma": 73.64}, "sites": [["C", "2i", 0.0109, 0.3218, 0.0458], ["C", "2i", 0.0426, 0.3683, 0.1542], ["C", "2i", 0.0678, 0.1291, 0.5555], ["C", "2i", 0.0697, 0.2768, 0.5764], ["C", "2i", 0.1152, 0.1845, 0.0067], ["C", "2i", 0.1807, 0.2793, 0.2251], ["C", "2i", 0.2495, 0.0941, 0.0757], ["C", "2i", 0.2818, 0.3127, 0.5352], ["C", "2i", 0.2843, 0.1408, 0.1837], ["C", "2i", 0.3713, 0.2656, 0.4008], ["C", "2i", 0.4298, 0.2399, 0.6212], ["C", "2i", 0.4251, 0.6935, 0.6517], ["C", "2i", 0.4564, 0.7403, 0.1938], ["C", "2i", 0.4747, 0.628, 0.1032], ["H", "2i", 0.0417, 0.5252, 0.8137], ["H", "2i", 0.077, 0.8911, 0.3928], ["H", "2i", 0.0932, 0.608, 1.0088], ["H", "2i", 0.0716, 0.1173, 0.4573], ["H", "2i", 0.1449, 0.4365, 0.344], ["H", "2i", 0.2094, 0.0518, 0.5768], ["H", "2i", 0.2495, 0.4271, 0.543], ["H", "2i", 0.2932, 0.7851, 0.2394], ["H", "2i", 0.3269, -0.013, 0.0445], ["H", "2i", 0.3, 0.7428, 0.5996], ["H", "2i", 0.3898, 0.0679, 0.236], ["H", "2i", 0.3597, 0.4217, 0.9361], ["H", "2i", 0.3676, 0.7284, 0.7473], ["H", "2i", 0.4034, 0.1509, 0.399], ["H", "2i", 0.395, 0.6766, 0.0278], ["H", "2i", 0.4009, 0.5473, 0.1466], ["H", "2i", 0.4533, 0.579, 0.6501], ["H", "2i", 0.5215, 0.8249, 0.151], ["O", "2i", 0.089, 0.6338, 0.3773], ["O", "2i", 0.4197, 0.3245, 0.7129], ["O", "2i", 0.4613, 0.8815, 0.39], ["N", "2i", 0.2, 0.3298, 0.3342], ["Cl", "2i", 0.0813, 0.1247, 0.8688]], "relaxed_in": "r²SCAN+rVV10", "starting_structure": "a measured one from the Crystallography Open Database"}, "ground_state": {"method": "r²SCAN+rVV10", "program": "dft", "energy_above_hull_meV_per_atom": 195, "magnetic_order": "none"}, "notes_on_the_results": {"notes": ["By Löwdin's projections, Cl's p orbital along the axis of Vzz holds 1.29 electrons, and the two across it 1.94 each on average. These counts move charge from anions to cations, so they compare only between sites with like neighbours, and to about 0.03 electron. In our tests such counts followed large changes of a gradient, but not always those of about 10%.", "Where the asymmetry is near 1, Vzz's sign and axis say little.", "The remaining notes are on the crystal's structure and ground state.", "Its volume ends 9% smaller than in the measured structure from which it began. The calculation leaves out thermal and zero-point expansion."]}, "run_times": {"this_property": ["r²SCAN+rVV10 single point with electric field gradients (74 atoms, 72 k-points): 55 s on 16 vCPUs (Intel Xeon).", "r²SCAN+rVV10 single point (74 atoms, 72 k-points): 94 s on 16 vCPUs (Intel Xeon).", "Together these used 40 vCPU-minutes."]}}